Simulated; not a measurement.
{"formula": "GaAlN2", "space_group": "P-4m2", "property": "point defect", "of": {"defect": "Al vacancy"}, "method": {"name": "r²SCAN supercell at one k-point, searched from several starting structures in PBEsol, corrected for its size, and set against HSE06's band edges", "program": "VASP 6.6.1, with our DFT code for the band edges and the permittivity, and pydefect 0.10.1 for the correction"}, "notes": ["Charges from +3 to −3 were calculated, in a supercell of 72 atoms whose images lie 9.9 Å apart. There, at one mean-value k-point, away from Γ, VASP relaxed 40 defect structures with PBEsol, and then, with r²SCAN, the best at each charge that the defect held. A relaxation stops, often at its first step in the second functional, once it is predicted to gain under 4 meV more in the first or 8 meV in the second, and that gain is counted. One that runs out of steps may have up to 50 meV left. The size correction (after Kumagai and Oba) uses a static permittivity of 8.8 to 8.9 by axis.", "The remaining notes are on the crystal's structure and ground state.", "The gap in r²SCAN is typically 20 to 30% too narrow, by our tests."], "caution": "Some of these results are doubtful; see the notes after them.", "structure": {"cell": {"a": 3.139, "c": 4.423}, "sites": [["Ga", "1a", 0, 0, 0], ["Al", "1c", 0.5, 0.5, 0.5], ["N", "2g", 0, 0.5, 0.2609]], "relaxed_in": "r²SCAN", "starting_structure": "a calculated one from the Open Quantum Materials Database"}, "values": {"stable_charges": null, "transition_levels": null, "formation_energy_with_fermi_level_at_valence_band_top_eV": null, "formation_energy_with_fermi_level_in_mid_gap_eV": null}, "ground_state": {"method": "r²SCAN", "program": "our DFT code", "energy_above_hull_meV_per_atom": 16, "magnetic_order": "none"}, "notes_on_the_results": {"notes": ["The band edges are HSE06's, by our DFT code, 4.2 eV apart. Aligned by the mean electrostatic potential, HSE06's valence-band top lies 0.62 eV below r²SCAN's, and its conduction-band bottom 0.18 eV above r²SCAN's, whose gap is 3.37 eV with the supercell's settings. Unless it is said below, a deep level stays put while those edges move, so its depth changes by that edge's shift.", "The defect's levels aren't settled, since at a charge of −1 a run didn't finish or didn't settle.", "The study goes on without counting those runs of the defect, so none of the numbers below is settled. That leaves no calculated state at a charge of −1, though one there may be stable. It may lie far lower, so any formation energy below may be far too high, and any charge beyond those that were calculated is a guess. As the Fermi level rises through the gap, the defect's charge goes from +3 to +2, then −2, then −3. (+3/+2) lies 1.01 eV above the valence-band top and 3.16 eV below the conduction-band bottom. (+2/−2) isn't settled: at a charge of +1, a further electron may well be held like the one before it, but this method can't show by how much. The charge of +2 may not be stable at all, since the state at a charge of −1 may lie lower. (−2/−3) lies 3.16 eV above the valence-band top and 1.00 eV below the conduction-band bottom: its hole traps itself on a single N (one with 1 Al and 2 Ga neighbours). That comes from the closed shell's own orbital, counted from the band edge, which avoids the self-interaction that spreads such a carrier. This level moves with that edge, so HSE06's shift is no part of its depth.", "At a charge of −3, its 4 nearest N (at first 1.89 Å away) move about 0.2 Å outwards. At a charge of +2, with one unpaired electron and 51% of the atoms' spin on one N, one N atom nearby moves 2.3 Å, into the empty site, and then has 3 N at 1.46 Å. At a charge of +3, one N atom nearby moves 2.0 Å, into the empty site, and then has 3 N at 1.54 to 1.59 Å. At a charge of −2 the defect has the trapped hole. 69% of its orbital is on one N. The N's bond to Al, of 1.79 Å, lengthens by 0.07 Å, and its 2 bonds to Ga, of 1.84 Å, lengthen by 0.06 Å.", "Formation energy, not settled: 7.43 eV with the Fermi level in mid-gap (4.81 eV at the valence-band top and 2.26 eV at the conduction-band bottom), under the conditions of growth that favour the defect most, with a chemical potential, counted from the element at 0 K, of −2.23 eV for Al, in equilibrium with N₂ gas at 1000 K and 1 bar and solid AlN from the Materials Project. Under the conditions that favour it least, it costs 0.28 eV more. These energies put the crystal 16 meV per atom above its competing phases of other formulas, which is within the functional's error, so it is taken as level with them, which narrows the chemical potentials' range or fixes them.", "At a charge of +3 the defect can capture an electron from the conduction-band bottom, which frees 3.16 eV. Its luminescence isn't settled, since its levels aren't, so these numbers are only for information. The atoms then move, by 6.0 amu^½ Å in mass-weighted distance, and give 0.93 eV to phonons, so the emission peaks at 2.23 eV. Of that relaxation, 0.08 eV is the correction for the cell's size, mostly for the ions' polarisation beyond it. The motion and its forces are only those within the cell. By the forces that set off that motion, the phonons' mean energy is 43 meV, and so the Huang–Rhys factor is 22. That makes the band 0.47 eV wide at half its height in the cold, and 0.57 eV at 300 K. The two states' parabolas cross 1.3 eV up, which is the classical barrier to capture without light. Any error in HSE06's gap passes into these energies.", "At a charge of −1 at least one starting structure didn't settle, or rearranged the whole cell, and is left out. At a charge of −1 or above, the vacancy's holes can bond the anions around it in many ways. So further starting structures brought those anions together, or moved one towards the empty site. The most promising new structures, if any, were also relaxed in r²SCAN, and count where it finds them clearly lower. A still lower one isn't ruled out.", "These further numbers aren't settled. States at a charge of +1 and 0 aren't counted, since this method can't put a further, loosely held hole on the same footing as the trapped first one. If they are counted, then by r²SCAN's own states, at +3, +2, +1, 0, −2 and −3, without the trapped one, the metastable (+2/+1) lies 0.46 eV above the valence-band top, (+3/+1) lies 0.74 eV above the valence-band top, (+1/0) lies 0.92 eV above the valence-band top and (0/−2) lies 1.88 eV below the conduction-band bottom. The formation energy in mid-gap is then 7.20 eV, under the conditions of growth that favour the defect most.", "At a charge of +2 and +3 it has in effect become N on Al's site beside a vacancy of N. No barrier to that change was calculated, so a plain vacancy may persist, with other levels. Only the nearest neighbours are listed, so longer bonds may be left out.", "The remaining notes are on the crystal's structure and ground state.", "Another structure of this formula, one from the Materials Project in space group P3m1, lies 8 meV per atom below the crystal."], "on_the_method": {"known_error": "This sort of defect wasn't checked systematically, but donors' levels deeper than 0.1 eV were 0.4 eV from measured ones on average, and anion vacancies' 0.6 eV; formation energies were 0.5 eV off for Schottky and Frenkel pairs, nearly all in halides, and a like calculation of neutral oxygen vacancies was 0.8 eV off."}}, "run_times": {"this_property": ["Our DFT code, r²SCAN single point (4 atoms, 192 k-points): 4 s on 4 vCPUs (Intel Xeon).", "Our DFT code, HSE06 single point with band energies (4 atoms, 108 k-points, bands at 1 k-point): 6 s on 16 vCPUs (Intel Xeon).", "Our DFT code, r²SCAN single point with band energies (4 atoms, 567 k-points, bands at 4 k-points): 5 s on 4 vCPUs (Intel Xeon).", "Our DFT code, r²SCAN DFPT Γ-point phonons, permittivity and Born charges with their ground state (4 atoms, 192 k-points, further k-points of its own for the field's response): 11 s on 4 vCPUs (AMD EPYC).", "pydefect, finite-size charge corrections, 51 runs: 1 to 3 s each on 4 vCPUs, summing to 1.9 min.", "Its runs, timed or not, include those on the perfect crystal, and any on an element, but not those behind its hull of competing phases."]}}